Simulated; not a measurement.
{"formula": "NiMnV4O12", "space_group": "C2", "property": "electronic permittivity and Born charges", "method": {"name": "HSE06 perturbation theory, with the ions held, on the structure from r²SCAN+U (U = 2.4 eV on Ni, 1.7 eV on Mn and 1 eV on V), in its magnetic order", "program": "dft", "known_error": "In our tests of HSE06 on 15 magnetic insulators, beside four in which it gave no value or didn't finish, the electronic permittivity was typically 6% from the measured one, and no crystal's mean error was much over 10%, except in two compounds of Eu, whose values were 20 and 51% too high."}, "notes": ["The indices and the reflectance, at normal incidence, hold well below the gap and above the vibrations, and the polarisability is by Clausius and Mossotti's relation. A single permittivity is a mean over directions, and the single index and the reflectance follow from the mean electronic permittivity. The principal indices are listed lowest first, and the birefringence is their spread.", "Tensors have x along a and y in the plane of a and b, and a Born tensor is that of the atom at its site's listed position, with a row for each direction of the field. An element's sites are numbered in the structure's order.", "The structure's stability wasn't tested in HSE06.", "The remaining notes are on the crystal's structure and ground state.", "In our tests on oxides, the gap in r²SCAN with a U missed measured ones by 0.5 eV on average, and was about as often too wide as too narrow.", "r²SCAN+U can choose the wrong magnetic order, or give one to a crystal that really has none."], "values": {"electronic_permittivity": 4.11, "refractive_index": 2.03, "principal_refractive_indices": [2.009, 2.015, 2.06], "birefringence": 0.051, "reflectance_below_the_gap": 0.115, "electronic_polarisability_Å3_per_formula_unit": 29.6, "electronic_permittivity_tensor": [[4.05, 0, -0.05], [0, 4.06, 0], [-0.05, 0, 4.23]], "born_charges_e": [{"site": "Ni", "mean": 2.65, "tensor": [[2.98, 0, 0.39], [0, 2.7, 0], [0.31, 0, 2.26]]}, {"site": "Mn", "mean": 2.76, "tensor": [[3.15, 0, 0.32], [0, 2.8, 0], [0.21, 0, 2.33]]}, {"site": "V1", "mean": 4.56, "tensor": [[3.9, 0.74, -0.75], [0.16, 4.21, -0.19], [-0.68, 0.32, 5.59]]}, {"site": "V2", "mean": 4.54, "tensor": [[3.84, -0.66, -0.6], [0.01, 4.22, 0.1], [-0.68, -0.34, 5.57]]}, {"site": "O1", "mean": -1.78, "tensor": [[-2.74, -0.38, -0.88], [-0.44, -1.03, 0.23], [-0.74, -0.04, -1.59]]}, {"site": "O2", "mean": -1.76, "tensor": [[-2.83, 0.47, -0.72], [0.52, -1.03, -0.22], [-0.57, 0.02, -1.41]]}, {"site": "O3", "mean": -2.42, "tensor": [[-1.37, -0.82, 1.26], [-0.68, -1.54, 1.65], [1.28, 2.25, -4.36]]}, {"site": "O4", "mean": -2.42, "tensor": [[-1.27, 0.82, 1.3], [0.61, -1.53, -1.62], [1.26, -2.22, -4.46]]}, {"site": "O5", "mean": -1.72, "tensor": [[-1.32, -1.44, 0.02], [-0.92, -3.02, -0.01], [-0.08, -0.42, -0.83]]}, {"site": "O6", "mean": -1.7, "tensor": [[-1.27, 1.31, 0], [0.83, -3.03, 0.01], [-0.05, 0.36, -0.81]]}]}, "structure": {"cell": {"a": 10.02, "b": 8.99, "c": 5.796, "beta": 110.91}, "sites": [["Ni", "2a", 0, -0.001, 0], ["Mn", "2b", 0, 0.828, 0.5], ["V", "4c", 0.2011, 0.3229, 0.9902], ["V", "4c", 0.2045, 0.5039, 0.4973], ["O", "4c", 0.1155, 0.9921, 0.3778], ["O", "4c", 0.1188, 0.8334, 0.9024], ["O", "4c", 0.1359, 0.4074, 0.696], ["O", "4c", 0.143, 0.423, 0.2], ["O", "4c", 0.1433, 0.1503, 0.9696], ["O", "4c", 0.1523, 0.6783, 0.4775]], "relaxed_in": "r²SCAN+U (U = 2.4 eV on Ni, 1.7 eV on Mn and 1 eV on V)", "starting_structure": "a calculated one from the Materials Project"}, "ground_state": {"method": "r²SCAN+U", "program": "dft", "energy_above_hull_meV_per_atom": 1, "magnetic_order": "ferromagnetic"}, "run_times": {"this_property": ["HSE06 single point (18 atoms, 18 k-points, spin-polarised): 1.9 min on 16 vCPUs (Intel Xeon).", "HSE06 DFPT permittivity and Born charges with their ground state (18 atoms, 18 k-points, further k-points of its own for the field's response, spin-polarised): 3.0 min on 32 vCPUs (Intel Xeon).", "Together these used 2.1 vCPU-hours."]}}